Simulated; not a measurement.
{"formula": "LaCuO3", "space_group": "R-3c", "property": "dielectric response", "method": {"name": "PBEsol+U (U = 7 eV on Cu) perturbation theory, at 0 K, in its magnetic order and averaged over that order's domains", "program": "dft", "known_error": "In our tests of PBEsol on magnetic insulators, nearly all with a U, the electronic permittivity was typically 17% above the measured one (17 crystals, whose mean errors ran from 5 to 40%), and the static one typically 15% off, mostly too high, and at worst by about 43% (19, many measured at room temperature)."}, "notes": ["The indices and the reflectance, at normal incidence, hold well below the gap and above the vibrations, and the polarisability is by Clausius and Mossotti's relation. A single permittivity is a mean over directions, and the single index and the reflectance follow from the mean electronic permittivity. The principal indices are listed lowest first, and the birefringence is their spread.", "Tensors have x along a and y in the plane of a and b, and a Born tensor is that of the atom at its site's listed position, with a row for each direction of the field.", "The listed frequencies are harmonic, at Γ and transverse, with each degenerate set given once. Stability away from Γ wasn't calculated.", "The remaining notes are on the crystal's structure and ground state.", "The measured crystal that matches it was made under high pressure, and may be only metastable at normal pressure.", "r²SCAN can choose the wrong magnetic order, or give one to a crystal that really has none."], "caution": "Some of these results are doubtful; see the notes after them.", "structure": {"cell": {"a": 5.495, "c": 13.177}, "sites": [["La", "6a", 0, 0, 0.25], ["Cu", "6b", 0, 0, 0], ["O", "18e", 0.4471, 0, 0.25]], "relaxed_in": "r²SCAN", "starting_structure": "a measured one from the Crystallography Open Database"}, "values": {"static_permittivity": 48.6, "electronic_permittivity": 31.1, "ionic_permittivity": 17.6, "refractive_index": 5.57, "principal_refractive_indices": [5.398, 5.658, 5.658], "birefringence": 0.259, "reflectance_below_the_gap": 0.484, "electronic_polarisability_Å3_per_formula_unit": 12.4, "static_permittivity_tensor": [[48.5, 0, 0], [0, 48.5, 0], [0, 0, 48.8]], "electronic_permittivity_tensor": [[32.0, 0, 0], [0, 32.0, 0], [0, 0, 29.1]], "born_charges_e": [{"site": "La", "mean": 4.25, "tensor": [[4.46, 0, 0], [0, 4.46, 0], [0, 0, 3.82]]}, {"site": "Cu", "mean": 3.28, "tensor": [[3.53, -1.08, 0], [1.08, 3.53, 0], [0, 0, 2.78]]}, {"site": "O", "mean": -2.51, "tensor": [[-2.1, 0, 0], [0, -3.23, -0.87], [0, -1.01, -2.2]]}], "infrared_active_frequencies_cm-1": [128, 148, 218, 271, 291, 353, 550, 569], "permittivity_that_each_adds": [5.05, 5.48, 0.0, 0.7, 1.05, 3.1, 0.81, 1.37], "other_optical_frequencies_cm-1": [63, 116, 167, 267, 294, 296, 367, 368, 393, 554], "highest_polar_longitudinal_frequency_cm-1": 589}, "ground_state": {"method": "r²SCAN", "program": "dft", "energy_above_hull_meV_per_atom": 0, "magnetic_order": "antiferromagnetic"}, "notes_on_the_results": {"notes": ["Perturbation theory here doesn't take r²SCAN with spin, so the crystal was relaxed again in PBEsol+U, with a U of 7 eV on Cu. These results are for that crystal, and the structure that is given is the one from which it began. The new cell is 0.2% smaller, and its gap on the k-mesh is 0.33 eV.", "Of the 17.6 that the ions add to the mean permittivity, 5.48 comes from the vibration at 148 cm⁻¹ (kinetic energy 37% O, 35% La and 28% Cu), 5.05 from that at 128 cm⁻¹ (43% La, 33% O and 23% Cu) and 3.10 from that at 353 cm⁻¹ (70% O and 29% Cu). The polar vibrations' mean frequency, weighted by what each adds and taken over inverse squares, is 169 cm⁻¹.", "The lowest optical vibration's kinetic energy is 79% O and 21% La, and the highest one's 90% O and 10% Cu.", "With so narrow a gap the electronic permittivity can be far off.", "Whether it has a gap depends on its magnetic state, since it is a metal in at least one other that was tried.", "The structure's symmetry forbids piezoelectricity.", "A separate calculation in HSE06, on the structure that is given, gave a mean electronic permittivity of 10.27. HSE06 was usually the nearer to measurement in our tests on magnets, so this record's electronic permittivity and indices may be too high by more than its known error says. But with so narrow a gap HSE06's can be far off too.", "The remaining notes are on the crystal's structure and ground state.", "Without a U, the gap in r²SCAN of a compound with moments on an open d shell can be several times too narrow."]}, "run_times": {"this_property": ["PBEsol+U single point, 14 runs (10 atoms, spin-polarised): from 4 s (98 k-points) to 55 s (400 k-points) on 4 vCPUs, summing to 5.0 min.", "PBEsol+U search for the lowest filling of the orbitals, 2 runs (10 atoms, 3×3×3 k-mesh, spin-polarised, light settings): 3 to 13 s each on 4 vCPUs.", "PBEsol+U relaxation (10 atoms, 162 k-points, spin-polarised, 6 steps): 35 s on 16 vCPUs (AMD EPYC).", "PBEsol+U single point with band energies (10 atoms, 7×7×7 k-mesh, bands at 175 k-points, spin-polarised): 26 s on 16 vCPUs (AMD EPYC).", "PBEsol+U single point with band energies, 2 runs (10 atoms, 7×7×7 k-mesh, spin-polarised): 50 s (bands at 15 k-points) and 59 s (bands at 52 k-points) on 4 vCPUs (Intel Xeon).", "PBEsol+U DFPT Γ-point phonons, permittivity and Born charges with their ground state (10 atoms, 7×7×7 k-mesh, 8×8×8 k-mesh for the field's response in a reduced basis, spin-polarised): 7.0 min on 16 vCPUs (Intel Xeon).", "Together these used 2.6 vCPU-hours."]}}